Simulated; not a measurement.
{"formula": "AgSbSe2", "space_group": "Cm", "property": "optical response and colour of a metal", "method": {"name": "r²SCAN+rVV10", "program": "dft", "known_error": "In our tests on 21 metals, its reflectance near 633 nm missed the measured one by 4 percentage points in the median, but by 19 to 28 in copper, TiN and AuAl₂, and in an earlier test by 38 in VN."}, "notes": ["The spectrum is that of independent particles, without local fields or spin–orbit coupling. The free electrons' damping isn't calculated, but taken as 0.1 eV. The transitions between bands are smeared by 0.1 eV, and their lifetimes, which would smooth peaks and dips, are left out.", "r²SCAN+rVV10 puts the filled d bands of Ag too high, so any transitions from them begin too low, in a true metal by some tenths of an eV.", "The remaining notes are on the crystal's structure and ground state.", "r²SCAN+rVV10 puts Cu's and Ag's filled d levels too high, so such a compound's gap is typically 0.6 to 1.1 eV too narrow, and can close."], "caution": "The crystal's structure or ground state is in some doubt; see the notes after the results.", "structure": {"cell": {"a": 5.693, "b": 5.677, "c": 6.043, "beta": 90.83}, "sites": [["Ag", "2a", 0, 0, 0], ["Sb", "2a", 0.4993, 0, 0.4916], ["Se", "2a", 0.4933, 0, 0.0736], ["Se", "2a", 0.9808, 0, 0.5526]], "relaxed_in": "r²SCAN+rVV10", "starting_structure": "a calculated one from the Open Quantum Materials Database"}, "values": {"unscreened_plasma_energy_of_free_electrons_eV": null, "polarisation_of_plasmon_and_onset": "none, as they are those of the mean ε", "lowest_plasmon_eV": null, "interband_onset_eV": null, "reflectance_percent": {"450 nm": 47, "550 nm": 58, "633 nm": 59, "650 nm": 58}, "permittivity_at_633_nm": {"ε1": -7.3, "ε2": 20}, "interband_ε2": {"0.5 eV": 25, "0.75 eV": 30, "1 eV": 37, "1.25 eV": 34, "1.5 eV": 30, "2 eV": 18, "3 eV": 7.6, "5 eV": 11}, "plasmonic_quality_−ε1/ε2_at_633_nm": 0.37, "colour_CIELAB": {"L*": 80, "a*": -2, "b*": 10, "C*": 10}, "sunlight_absorbed_by_an_opaque_piece_percent": 46, "daylight_through_a_10_nm_film_percent": 28, "width_of_hyperbolic_range_eV": 0.19, "absorption_of_a_small_sphere_in_water_um2_per_um3": {"400 to 700 nm": 17, "700 to 1350 nm": 3.1}, "mean_interband_ε2_from_800_to_2500_nm": 32}, "ground_state": {"method": "r²SCAN+rVV10", "program": "dft", "energy_above_hull_meV_per_atom": 32, "magnetic_order": "none"}, "notes_on_the_results": {"notes": ["A reflectance is a flat surface's at normal incidence, and the colour is that of its mirror reflection in daylight. They and ε are means over polarisations. The film is free-standing, and the sunlight is AM1.5G. The sphere is far smaller than the wavelength, and a value for a range is a mean over photon energy.", "The crystal is so anisotropic that the film is calculated from the whole tensor of ε, and not from its mean. The film's value is the daylight that passes through flat grains which are much wider than the wavelength, averaged over all their orientations, for unpolarised light that falls face on. A single crystal 10 nm thick would pass 20 to 37%, depending on its orientation. A film whose grains are far smaller than its thickness would pass 29%, by Bruggeman's effective medium. We haven't tested either model of the grains against a measured film, and grains of a size between them can give a value outside both.", "In this method it is a semimetal, whose few free carriers depend on how the Fermi level is smeared. Their plasma energy comes out about 0.6 eV (0.7 along b, 0.7 along a and 0.2 along c), which is too rough to count as a value, and the plasmon gets none either.", "Up to 8 eV, the mean ε₂ of the transitions between bands has local peaks of 37 at 1.0 eV, 10 at 4.0 eV and 11 at 5.0 eV. It is already over 1 at 0.3 eV, the lowest energy that is looked at, so no onset is given.", "At 633 nm, by axis, ε is −19 + 22i along b, −15 + 32i along a and 12 + 5.7i along c. Depending on the polarisation, the reflectance runs from 33 to 74%, a contrast of 41 points.", "The absorption of a small sphere of it in water has no strong, clear peak between 0.5 and 5 eV, but rises to 49 μm² per μm³ by 5 eV. The sphere's plasmon needs ε₁ near −3.5 and a small ε₂.", "From 2.17 eV to 2.36 eV the crystal is hyperbolic: ε₁ is negative for one polarisation and positive for another, and in both larger in size than ε₂. The loss matters least at 2.28 eV, where ε is −12 + 11i along b and 12 + 6.8i along c. Its lower end is set by the negative ε₁, and just beyond it ε is −14 + 14i along b. Its upper end is set by the negative ε₁, and just beyond it ε is −9.9 + 10i along b.", "The remaining notes are on the crystal's structure and ground state.", "The crystal's relaxation began in space group Cc with 8 atoms in the primitive cell, and ended within 0.03 Å of the higher symmetry of space group Cm.", "The crystal lies 32 meV per atom above another structure of this formula, one built by analogy in space group C2/c."]}, "run_times": {"this_property": ["r²SCAN+rVV10 single point with independent-particle optics (4 atoms, 360 k-points, 180-point k-mesh for the optics, 61 bands, k·p interpolation between the k-points): 48 s on 4 vCPUs (Intel Xeon)."]}}